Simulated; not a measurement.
{"formula": "Mg3ZnTe4", "space_group": "P-43m", "property": "point defect", "of": {"defect": "Li on Zn's site"}, "method": {"name": "r²SCAN+rVV10 supercell at one k-point, searched from several starting structures in PBEsol, corrected for its size, and set against HSE06's band edges", "program": "VASP 6.6.1, with our DFT code for the band edges and the permittivity, and pydefect 0.10.1 for the correction", "known_error": "Twenty-four acceptors' levels were 0.26 eV from measured ones on average, and mostly too deep, and localised holes were up to 0.8 eV too deep; formation energies were 0.5 eV off for Schottky and Frenkel pairs, nearly all in halides, and a like calculation of neutral oxygen vacancies was 0.8 eV off."}, "notes": ["The remaining notes are on the crystal's structure and ground state.", "The gap in r²SCAN+rVV10 is typically 20 to 30% too narrow, by our tests.", "With spin–orbit coupling a gap in r²SCAN+rVV10 is usually too narrow, so it needn't be nearer the real one than the gap without."], "caution": "Some of these results are doubtful; see the notes after them.", "values": {"host_band_gap_eV": 2.82, "stable_charges": [0, -1], "further_charges_may_be_stable": true, "transition_levels": [{"charges": "0/-1", "above_valence_band_eV": 0.48, "below_conduction_band_eV": 2.34, "kind": "hole localised at the defect"}], "formation_energy_with_fermi_level_at_valence_band_top_eV": {"+1": 1.37, "0": 0.98, "-1": 1.46}, "formation_energy_with_fermi_level_in_mid_gap_eV": 0.05, "growth_for_these_energies": {"favours_the_defect": "most", "chemical_potentials_from_elements_at_0_K_eV": {"Li": -1.72, "Zn": -0.98}, "in_equilibrium_with": ["the phases into which the crystal would decompose, in its place", "solid MgTe from the Materials Project", "solid Li₂Te from the Materials Project", "solid MgTe₂ from the Materials Project"]}, "unpaired_electrons": {"0": 1, "-1": 0}, "capture_of_a_carrier": {"charge_before": 0, "captures": "electron", "zero_phonon_line_eV": 2.34, "relaxation_energy_eV": 0.54, "mean_phonon_energy_meV": 23, "huang_rhys_factor": 23.6, "classical_barrier_to_nonradiative_capture_eV": 1.5, "emission_peak_if_radiative_eV": 1.8, "emission_width_at_300_K_eV": 0.41}}, "structure": {"cell": {"a": 6.351}, "sites": [["Mg", "3c", 0, 0.5, 0.5], ["Zn", "1a", 0, 0, 0], ["Te", "4e", 0.242, 0.242, 0.242]], "relaxed_in": "r²SCAN+rVV10", "starting_structure": "a calculated one from the Alexandria database"}, "ground_state": {"method": "r²SCAN+rVV10", "program": "our DFT code", "energy_above_hull_meV_per_atom": 15, "magnetic_order": "none"}, "notes_on_the_results": {"notes": ["Charges from +1 to −1 were calculated, in a supercell of 48 atoms whose images lie 11.0 Å apart. There, at one k-point, VASP relaxed seven defect structures with PBEsol, and then, with r²SCAN+rVV10, the best at each charge that the defect held. A relaxation stops, often at its first step in the second functional, once it is predicted to gain under 4 meV more in the first or 8 meV in the second, and that gain is counted. One that runs out of steps may have up to 50 meV left. The size correction (after Kumagai and Oba) uses a static permittivity of 8.0.", "Aligned by the mean electrostatic potential, HSE06's valence-band top lies 0.27 eV below r²SCAN+rVV10's, and its conduction-band bottom 0.15 eV above r²SCAN+rVV10's, whose gap is 2.40 eV with the supercell's settings. These values leave out spin–orbit coupling, which narrows the ground state's gap by 0.26 eV. Unless it is said below, a deep level stays put while those edges move, so its depth changes by that edge's shift.", "At the level (0/−1) the hole is localised on a single Te (one with 1 Li and 3 Mg neighbours). Its energy is taken from the orbital that it empties, in the distorted cell with that orbital filled, since r²SCAN would spread it out, and moves with the valence-band top from r²SCAN to HSE06. It isn't known whether the defect can turn positive, since no starting structure put a second hole into the first one's distortion.", "At a charge of −1, it has 4 Te at 2.74 Å, where Zn had 4 Te at 2.66 Å. At a charge of 0 the defect has the localised hole. 67% of its orbital is on one Te. The Te's 3 bonds to Mg, of 2.73 Å, lengthen by 0.08 Å, and its bond to Li, of 2.74 Å, lengthens by 0.63 Å. The Te moves 0.44 Å relative to those neighbours.", "At a charge of +1 it or the atoms near it can rearrange, but the best such structure that was found misses being stable by 0.40 eV where it comes nearest: it has 4 Te at 2.62 to 2.83 Å, where Zn had 4 Te at 2.66 Å, and lies 0.7 Å off the site, and 2 Te atoms have moved 0.8 Å off their sites.", "These energies put the crystal 15 meV per atom above its competing phases, which is within the functional's error, so the chemical potentials are those at which those phases coexist.", "At a charge of 0 the defect can capture an electron from the conduction-band bottom, which frees 2.34 eV. The atoms then move, by 5.3 amu^½ Å in mass-weighted distance, and give 0.54 eV to phonons, so the emission peaks at 1.80 eV. Of that relaxation, 0.09 eV is the correction for the cell's size, mostly for the ions' polarisation beyond it. The motion and its forces are only those within the cell. By the forces that set off that motion, the phonons' mean energy is 23 meV, and so the Huang–Rhys factor is 24. That makes the band 0.26 eV wide at half its height in the cold, and 0.41 eV at 300 K. The two states' parabolas cross 1.5 eV up, which is the classical barrier to capture without light. Any error in HSE06's gap passes into these energies. Stiff modes rule the phonons' mean energy, so the Huang–Rhys factor is a lower bound. In our tests in GaN, this method's emission peaks were 0.15 to 0.9 eV too low.", "With the Fermi level less than 1.36 eV below the conduction-band bottom its energy is below zero, so it would form until it had pushed the Fermi level back.", "Only the nearest neighbours are listed, so longer bonds may be left out. HSE06 often makes so wide a gap too narrow, by a few tenths of an eV or, in the widest, by over 2 eV, so levels may lie further from one edge or both than is given, and one just inside the true gap may be missed. The edges' error also passes into the formation energies of charged states, and of those with a shallow or localised carrier."]}, "run_times": {"this_property": ["Our DFT code, r²SCAN single point, 2 runs (8 atoms): 4 s (32 k-points) and 30 s (256 k-points) on 4 vCPUs (Intel Xeon).", "Our DFT code, r²SCAN single point with band energies, 3 runs (8 atoms): from 7 s (32 k-points, bands at 4 k-points) to 11 s (32 k-points, bands at 19 k-points) on 4 vCPUs (Intel Xeon), summing to 25 s.", "Our DFT code, HSE06 single point (8 atoms, 32 k-points): 23 s on 16 vCPUs (Intel Xeon).", "Our DFT code, r²SCAN DFPT Γ-point phonons, permittivity and Born charges with their ground state (8 atoms, 54 k-points, 96-point k-mesh for the field's response in a reduced basis): 14 min on 4 vCPUs (Intel Xeon).", "pydefect, finite-size charge corrections, 12 runs: 2 to 3 s each on 4 vCPUs (Intel Xeon), summing to 26 s.", "Its runs, timed or not, include those on the perfect crystal, and any on an element, but not those behind its hull of competing phases."]}}